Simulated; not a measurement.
{"formula": "Na2Se2", "space_group": "P6_3/mmc", "property": "Seebeck coefficient against doping and temperature", "of": {"carriers": "electrons"}, "method": {"name": "Boltzmann equation at a constant relaxation time, on r²SCAN's bands with spin–orbit coupling and without rVV10", "program": "The DFT code and BoltzTraP2 26.3.1", "known_error": "In our tests on 18 doped crystals with gaps under 1 eV in r²SCAN, it missed 76 measured coefficients by 24 μV/K in the median, and nine in ten by under 100. Our checks add no k-points between the lines that a note describes, so a value can occasionally be off by several times what they show, above all where many bands cross near an edge, as in a supercell."}, "notes": ["Each mass is that of one parabolic band with as many electrons and the same conductivity or Seebeck coefficient. Those are of the electrons alone, and count the undoped crystal's own among them.", "The values without an axis are for grains of all orientations side by side.", "While one sign of carrier conducts, the coefficient depends on how the relaxation time changes with energy, and not on its length. The second set of values has scattering in proportion to the density of states, which in doped crystals missed measurements by more, nearly always falling short, and sometimes had the wrong sign.", "The highest power factor is sought among the dopings of 10¹⁷ to 10²¹ per cm³ that give the coefficient the carriers' own sign, and leave the Fermi level within 0.5 eV of the gap.", "Doping only moves the Fermi level in the static crystal's bands, which is crude at 10²¹ per cm³. Phonon drag and polarons are left out, and whether the crystal can be so doped or so heated isn't calculated."], "caution": "Some of these results are doubtful; see the notes after them.", "structure": {"cell": {"a": 4.626, "c": 10.668}, "sites": [["Na", "2a", 0, 0, 0], ["Na", "2c", "1/3", "2/3", 0.25], ["Se", "4f", "1/3", "2/3", 0.6354]], "relaxed_in": "r²SCAN+rVV10", "starting_structure": "a calculated one from the Materials Project"}, "values": {"net_doping_per_cm3": [1e+18, 1e+19, 1e+20, 1e+21], "seebeck_coefficient_microvolt_per_K": {"300 K": [-360, -176, -58, null], "600 K": [-459, -267, -111, null], "900 K": [-363, -326, -158, null]}, "seebeck_coefficient_with_scattering_by_density_of_states_microvolt_per_K": {"300 K": [-304, -125, -22, null], "600 K": [-394, -203, -52, null], "900 K": [-396, -254, -85, null]}, "seebeck_coefficient_by_axis_microvolt_per_K": {"a": {"300 K": [-356, -172, -53, null], "600 K": [-451, -259, -102, null], "900 K": [-366, -314, -145, null]}, "c": {"300 K": [-365, -181, -63, null], "600 K": [-468, -276, -120, null], "900 K": [-360, -337, -170, null]}}, "conductivity_over_relaxation_time_1e18_per_ohm_m_s": {"300 K": [0.075, 0.72, 5.7, null], "600 K": [0.065, 0.64, 5.4, null], "900 K": [0.1, 0.57, 5.0, null]}, "conductivity_over_relaxation_time_by_axis_1e18_per_ohm_m_s": {"a": {"300 K": [0.063, 0.59, 4.3, null], "600 K": [0.052, 0.51, 4.0, null], "900 K": [0.077, 0.43, 3.6, null]}, "c": {"300 K": [0.099, 0.97, 8.5, null], "600 K": [0.091, 0.9, 8.1, null], "900 K": [0.15, 0.84, 7.7, null]}}, "undoped_seebeck_coefficient_microvolt_per_K": {"600 K": -376, "900 K": -250}, "undoped_seebeck_coefficient_with_scattering_by_density_of_states_microvolt_per_K": {"600 K": -600, "900 K": -416}, "undoped_seebeck_coefficient_by_axis_microvolt_per_K": {"a": {"600 K": -382, "900 K": -269}, "c": {"600 K": -370, "900 K": -232}}, "undoped_conductivity_over_relaxation_time_1e18_per_ohm_m_s": {"600 K": 0.0035, "900 K": 0.072}, "undoped_conductivity_over_relaxation_time_by_axis_1e18_per_ohm_m_s": {"a": {"600 K": 0.0028, "900 K": 0.054}, "c": {"600 K": 0.0049, "900 K": 0.11}}, "undoped_carriers_of_each_sign_per_cm3": {"600 K": 4.2e+16, "900 K": 9.9e+17}, "fermi_level_above_the_conduction_band_bottom_eV": {"300 K": [-0.04, 0.03, 0.18, null], "600 K": [-0.15, -0.02, 0.17, null], "900 K": [-0.24, -0.09, 0.13, null]}, "conductivity_mass_in_electron_masses": {"300 K": [0.38, 0.39, 0.49, null], "600 K": [0.43, 0.44, 0.52, null], "900 K": [0.49, 0.5, 0.57, null]}, "seebeck_mass_in_electron_masses": {"300 K": [0.35, 0.36, 0.42, null], "600 K": [0.39, 0.39, 0.44, null], "900 K": [0.42, 0.43, 0.47, null]}, "highest_power_factor_over_relaxation_time_1e10_W_per_m_K2_s": {"300 K": 2.3, "600 K": null, "900 K": null}, "doping_at_that_power_factor_per_cm3": {"300 K": 2e+19, "600 K": null, "900 K": null}, "seebeck_coefficient_at_that_power_factor_microvolt_per_K": {"300 K": -133, "600 K": null, "900 K": null}, "with_a_coefficient_of_at_least_100_microvolt_per_K": {"highest_power_factor_over_relaxation_time_1e10_W_per_m_K2_s": {"900 K": 13}, "doping_at_that_power_factor_per_cm3": {"900 K": 3e+20}, "seebeck_coefficient_at_that_power_factor_microvolt_per_K": {"900 K": -102}}, "gap_of_these_bands_eV": 0.71}, "ground_state": {"method": "r²SCAN+rVV10", "program": "dft", "energy_above_hull_meV_per_atom": 0, "magnetic_order": "none"}, "notes_on_the_results": {"notes": ["The undoped crystal's own electrons and holes change the coefficient by 10 μV/K or more up to 10¹⁸ per cm³ at 900 K, and the second set's often at heavier doping and lower temperature too. Those values hang on the gap, and on giving electrons and holes the same relaxation time. r²SCAN usually makes a gap too narrow. HSE06 gives these bands a gap of 1.27 eV.", "The bands have a gap of 0.71 eV, against a gap of 0.84 eV without spin–orbit coupling.", "Within 0.3 eV of their bottom, the conduction bands have minima at Γ (one valley).", "The sums count the calculated bands' states within 1.2 eV of the band edges, with BoltzTraP2's limit on the Fermi function's argument (fd._FD_XMAX) set to 60. For the second set, our script finds the mean squared velocity at each energy in bins of 0.005 meV, on up to eight randomly shifted k-meshes.", "BoltzTraP2 interpolated the bands from 162 k-points that symmetry leaves distinct, and misses further points near the edges by about 1 meV. The crystal's lattice planes lie up to 10.7 Å apart, so each k-point near a band edge was put on a line of 16 across the zone, at right angles to those planes. As a check, the sums were repeated with lines of half as many, and with a Fourier series that is smoother from one line to the next, each time with other random shifts. That changes the given tables of Seebeck coefficients and conductivities by 3% or less, with a coefficient's size taken as at least 86 μV/K and at most 500. Any that it changes by over 5%, or doesn't give, is null, as is an axis's coefficient wherever its conductivity is. So is any mass or power factor that rests on one, or itself changes by over 10%, or whose best doping isn't settled.", "The undoped values hang on the gap, and the coefficient above all on the assumption that electrons and holes have the same relaxation time. At 600 K they hold only for a perfect crystal, since a real one's defects can outnumber so few carriers. At 300 K so few carriers cross the gap that they aren't given.", "A null Seebeck coefficient at one doping is where the Fermi level would lie over 0.5 eV beyond the gap, which wasn't calculated.", "The remaining notes are on the crystal's structure and ground state.", "Only estimates put some other structures of this formula higher, so one may still be lower. They rest partly on a stored DFT result in the DFT code's r²SCAN, shifted by a fit to the scale of the DFT code's r²SCAN+rVV10, and partly on a structure that a learned potential relaxed, and DFT didn't.", "At its size, the gap in r²SCAN+rVV10 is typically 20 to 40% too narrow, by our tests, and can be under half the real one."]}, "run_times": {"this_property": ["r²SCAN single point, 2 runs (8 atoms): 5 s (75 k-points) and 6 s (256 k-points) on 4 vCPUs (AMD EPYC).", "r²SCAN single point with band energies, 2 runs (8 atoms, 147 k-points): 6 s (bands at 3 k-points) and 8 s (bands at 71 k-points) on 4 vCPUs (AMD EPYC).", "r²SCAN+SOC single point with band energies, 2 runs (8 atoms, 147 k-points): 11 s (bands at 44 k-points) and 12 s (bands at 30 k-points) on 16 vCPUs (AMD EPYC).", "r²SCAN+SOC single point with band energies (8 atoms, 147 k-points, bands at 3 k-points): 13 s on 4 vCPUs (AMD EPYC).", "r²SCAN+SOC single point with band energies (8 atoms, 147 k-points, bands at 115 k-points): 2.6 min on 4 vCPUs (Intel Xeon).", "BoltzTraP2, band interpolation and Boltzmann transport, 3 runs (8 atoms, 6 bands): from 8 s (98 irreducible k-points) to 12 s (162 irreducible k-points) on 4 vCPUs (AMD EPYC), summing to 31 s.", "BoltzTraP2, band interpolation and search for valleys (8 atoms, 6 bands, 53 irreducible k-points): 3 s on 4 vCPUs (AMD EPYC).", "Together these used 22 vCPU-minutes."]}}